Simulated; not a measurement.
{"formula": "CaSi(BO3)2", "space_group": "R-3", "property": "point defect", "of": {"defect": "P on Si's site"}, "method": {"name": "r²SCAN supercell at one k-point, searched from several starting structures in PBEsol, corrected for its size, and set against HSE06's band edges", "program": "VASP 6.6.1, with our DFT code for the band edges and the permittivity, and pydefect 0.10.1 for the correction"}, "notes": ["Charges from +1 to −1 were calculated, in a supercell of 110 atoms whose images lie 10.6 Å apart. There, at one mean-value k-point, away from Γ, VASP relaxed ten defect structures with PBEsol, and then, with r²SCAN, the best at each charge that the defect held. A relaxation stops, often at its first step in the second functional, once it is predicted to gain under 4 meV more in the first or 8 meV in the second, and that gain is counted. One that runs out of steps may have up to 50 meV left. The size correction (after Kumagai and Oba) uses a static permittivity of 7.3 to 9.0 by axis.", "The remaining notes are on the crystal's structure and ground state.", "The gap in r²SCAN is typically 20 to 30% too narrow, by our tests."], "caution": "Some of these results are doubtful; see the notes after them.", "structure": {"cell": {"a": 4.616, "c": 15.314}, "sites": [["Ca", "3a", 0, 0, 0], ["Si", "3b", 0, 0, 0.5], ["B", "6c", 0, 0, 0.2307], ["O", "18f", 0.0102, 0.4048, 0.9016]], "relaxed_in": "r²SCAN", "starting_structure": "a calculated one from the Open Quantum Materials Database"}, "values": {"host_band_gap_eV": 7.85, "stable_charges": [1, -1], "transition_levels": [{"charges": "+1/-1", "above_valence_band_eV": 5.35, "below_conduction_band_eV": 2.5}], "formation_energy_with_fermi_level_at_valence_band_top_eV": {"+1": -1.84, "0": 4.29, "-1": 8.87}, "formation_energy_with_fermi_level_in_mid_gap_eV": 2.09, "growth_for_these_energies": {"favours_the_defect": "most", "chemical_potentials_from_elements_at_0_K_eV": {"P": 0.0, "Si": -1.64}, "in_equilibrium_with": ["the phases into which the crystal would decompose, in its place", "solid CaB₂O₄ from the Materials Project", "solid CaSi₂B₂O₈ from the Materials Project", "solid BP from the Materials Project", "solid Ca₂B₆O₁₁ from the Materials Project", "solid Ca₃(PO₄)₂ from the Materials Project"]}}, "ground_state": {"method": "r²SCAN", "program": "our DFT code", "energy_above_hull_meV_per_atom": 68, "magnetic_order": "none"}, "notes_on_the_results": {"notes": ["Aligned by the mean electrostatic potential, HSE06's valence-band top lies 0.89 eV below r²SCAN's, and its conduction-band bottom 0.22 eV above r²SCAN's, whose gap is 6.74 eV with the supercell's settings. Unless it is said below, a deep level stays put while those edges move, so its depth changes by that edge's shift.", "The level (+1/−1) takes more than one electron at once (negative U), and there the charge 0 lies 0.77 eV higher.", "At a charge of +1, it has 6 O at 1.71 Å, where Si had 6 O at 1.79 Å. At a charge of −1, it has 3 O at 1.71 to 1.73 Å, where Si had 6 O at 1.79 Å (of which 3 O are now 2.40 to 2.45 Å away), and 2 O atoms have moved 0.7 to 0.8 Å away from the defect's site.", "These energies put the crystal 68 meV per atom above its competing phases of other formulas, so it is taken as level with them, which narrows the chemical potentials' range or fixes them.", "O₂ is taken as no richer than at 1000 K and 1 bar, and all else is at 0 K. With the Fermi level less than 1.84 eV above the valence-band top its energy is below zero, so it would form until it had pushed the Fermi level back. No growth is in equilibrium with so unstable a crystal. Its own atoms' chemical potentials are on average 0.07 eV higher than those that are used, and one element's may be many times that, which would shift the formation energies, but not the levels.", "Only the nearest neighbours are listed, so longer bonds may be left out. HSE06 often makes so wide a gap too narrow, by a few tenths of an eV or, in the widest, by over 2 eV, so levels may lie further from one edge or both than is given, and one just inside the true gap may be missed. The edges' error also passes into the formation energies of charged states, and of those with a shallow or localised carrier."], "on_the_method": {"known_error": "Twenty donors' levels were 0.15 eV from measured ones on average, but the seven deeper than 0.1 eV were 0.4 off and the worst 1.4; formation energies were 0.5 eV off for Schottky and Frenkel pairs, nearly all in halides, and a like calculation of neutral oxygen vacancies was 0.8 eV off."}}, "run_times": {"this_property": ["Our DFT code, r²SCAN single point (10 atoms, 100 k-points): 5 s on 4 vCPUs (AMD EPYC).", "Our DFT code, HSE06 single point with band energies (10 atoms, 4×4×4 k-mesh, bands at 2 k-points): 29 s on 16 vCPUs (AMD EPYC).", "Our DFT code, r²SCAN single point with band energies (10 atoms, 200 k-points, bands at 4 k-points): 9 s on 4 vCPUs (AMD EPYC).", "Our DFT code, r²SCAN DFPT Γ-point phonons, permittivity and Born charges with their ground state (10 atoms, 100 k-points, further k-points of its own for the field's response): 13 s on 16 vCPUs (AMD EPYC).", "pydefect, finite-size charge corrections, 9 runs: 2 to 3 s each on 4 vCPUs (AMD EPYC), summing to 21 s.", "Its runs, timed or not, include those on the perfect crystal, and any on an element, but not those behind its hull of competing phases."]}}